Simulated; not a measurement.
{"formula": "BaInBi", "space_group": "Pnma", "property": "relaxed structure and formation energy", "method": {"name": "r²SCAN+rVV10", "program": "our DFT code"}, "notes": ["A learned potential took the relaxation's first steps, and DFT finished it. No distortion of lower symmetry was looked for, except any that an order of spins or orbitals brings, so the crystal may be unstable against one.", "The hull is built from a list of measured and predicted phases of these elements, in the same method. Most of those were relaxed by a learned potential and then loosely by DFT, which in a few left the potential's cell as it was.", "Without spin–orbit coupling, which lowers free atoms of Tl, Pb, Bi and Po, the cohesive energy is too high.", "The formation energy is relative to bcc Ba, fcc In and rhombohedral Bi.", "Without spin–orbit coupling, the gap in r²SCAN+rVV10 of a compound of Pb, Bi or Po can be far wider than the real one, as it is in PbTe and Bi₂Te₃.", "With spin–orbit coupling a gap in r²SCAN+rVV10 is usually too narrow, so it needn't be nearer the real one than the gap without."], "caution": "Some of these results are doubtful; see the notes after them.", "structure": {"cell": {"a": 15.965, "b": 4.614, "c": 6.114}, "sites": [["Ba", "4c", 0.1462, 0.25, 0.1407], ["In", "4c", 0.0108, 0.25, 0.7186], ["Bi", "4c", 0.3658, 0.25, 0.1234]], "relaxed_in": "r²SCAN+rVV10", "before_relaxation": {"source": "a calculated one from the Alexandria database", "space_group": "Pnma", "cell": {"a": 16.36, "b": 4.717, "c": 6.078}, "sites": [["Ba", "4c", 0.1494, 0.25, 0.1452], ["In", "4c", 0.0095, 0.25, 0.7261], ["Bi", "4c", 0.3666, 0.25, 0.1271]]}}, "values": {"formation_energy_eV_per_atom": -0.698, "energy_above_hull_meV_per_atom": 115, "cohesive_energy_eV_per_atom": 3.17, "band_gap_eV": 0.25, "gap_is_direct": false, "least_direct_gap_eV": 0.47, "density_g_per_cm3": 6.8, "volume_Å3_per_atom": 37.53, "magnetic_order": "none", "formation_energy_with_spin_orbit_eV_per_atom": -0.688, "band_gap_with_spin_orbit_eV": 0.0, "states_at_fermi_level_with_spin_orbit_per_eV_per_atom": null, "dimensions_of_bonding": 3, "is_polar": false, "nearest_neighbours_Å": {"In–Bi": 3.09, "Ba–In": 3.37}, "neighbours": {"Ba": "3 In (1 at 3.37 and 2 at 3.51 Å) and 5 Bi (1 at 3.51, 2 at 3.75 and 2 at 3.92 Å) [1 more Bi at 4.70 Å]", "In": "3 Bi (2 at 3.09 and 1 at 3.12 Å), 3 Ba (1 at 3.37 and 2 at 3.51 Å) and 2 In at 3.55 Å", "Bi": "3 In (2 at 3.09 and 1 at 3.12 Å) and 5 Ba (1 at 3.51, 2 at 3.75 and 2 at 3.92 Å) [1 more Ba at 4.70 Å]"}, "lowest_mixture_of_other_formulas": [{"formula": "Ba5In2Bi6", "space_group": "Pbam", "share_of_atoms": 0.722, "formation_energy_eV_per_atom": -0.927, "structure_is_by_analogy": true}, {"formula": "BaIn4", "space_group": "I4/mmm", "share_of_atoms": 0.278, "formation_energy_eV_per_atom": -0.516, "structure_is_from": "the Materials Project"}], "energy_above_that_mixture_meV_per_atom": 115}, "notes_on_the_results": {"notes": ["The values with spin–orbit coupling rest on a further run, with no atom moved. All the others leave it out. In our tests on six compounds, our DFT code and VASP differed by 0.01 eV per atom on average in the coupling's effect on the formation energy. Its states at the Fermi level have no value with spin–orbit coupling, since the mesh of k-points doesn't resolve so few.", "With a gap as narrow as this crystal's, r²SCAN+rVV10 can put the wrong valley lowest, as it does in Ge.", "Another structure of this formula, one from Alexandria in space group P3m1, lies 67 meV per atom below the crystal. That structure has a formation energy of −0.765 eV per atom and 37.1 Å³ per atom, and is listed with 3 atoms in its primitive cell. On its own mesh of k-points, that structure's gap is 0.7 eV in r²SCAN+rVV10 (a full calculation, which looks between those k-points, may find it up to 1 eV narrower, or closed).", "No moments survive from a start with parallel spins.", "The band gap is indirect, from a point near k = (0, 0.2, 0.29) to Γ. The least direct gap lies at Γ. Here k is in the reciprocal axes of the conventional cell.", "With spin–orbit coupling any gap is at most 0.05 eV."], "on_the_method": {"known_error": "On compounds with a large volume per atom in our tests, it missed measured formation enthalpies by 0.06 eV per atom and volumes by 1.7% on average. Its competing phases and elements may have used any of our builds. Put on one zero, their energies agreed within 0.13 meV per atom in nine of ten, but about one magnetic run in fifty ended in another state."}}, "run_times": {"relaxation_and_ground_state": ["The learned potential PET-MAD, first guess at the structure, which DFT may not use (12 atoms): 9 s on 4 vCPUs (AMD EPYC).", "Our DFT code, r²SCAN+rVV10 single point, 4 runs (12 atoms, 24 k-points): from 11 s (light settings) to 25 s (spin-polarised) on 4 vCPUs (Intel Xeon), summing to 77 s.", "Our DFT code, r²SCAN+rVV10 relaxation, 2 runs (12 atoms): 11 s (84 k-points, 2 steps) and 14 s (40 k-points, 9 steps) on 16 vCPUs (Intel Xeon).", "Our DFT code, r²SCAN+rVV10 single point with band energies, 2 runs (12 atoms, 48 k-points): 16 s (bands at 55 k-points) and 19 s (bands at 82 k-points) on 16 vCPUs (Intel Xeon).", "Our DFT code, r²SCAN+rVV10 single point with band energies, 3 runs (12 atoms, 48 k-points, bands at 10 k-points): 22 to 36 s each on 4 vCPUs (Intel Xeon), summing to 86 s.", "Our DFT code, r²SCAN+rVV10+SOC single point with band energies (12 atoms, 24 k-points, bands at 15 k-points): 19 s on 16 vCPUs (Intel Xeon).", "Our DFT code, r²SCAN+rVV10+SOC single point with density of states (12 atoms, 50 k-points, 400-point k-mesh for the density of states): 8.0 min on 16 vCPUs (Intel Xeon).", "Together these used 2.7 vCPU-hours."]}}